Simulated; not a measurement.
{"formula": "CaMg2Ag2", "space_group": "I4/mmm", "property": "relaxed structure and formation energy", "method": {"name": "r²SCAN", "program": "dft", "known_error": "On alloys and other crystals with few anions or none in our tests, it missed measured formation enthalpies by 0.05 eV per atom and volumes by 1.5% on average. Its competing phases and elements may have used any of our builds. Put on one zero, their energies agreed within 0.13 meV per atom in nine of ten, but about one magnetic run in fifty ended in another state."}, "notes": ["A learned potential took the relaxation's first steps, and DFT finished it. No distortion of lower symmetry was looked for, except any that an order of spins or orbitals brings, so the crystal may be unstable against one.", "The hull is built from a list of measured and predicted phases of these elements, in the same method. Most of those were relaxed by a learned potential and then loosely by DFT, which in a few left the potential's cell as it was.", "In our tests the cohesive energies of 22 transition metals missed by 0.4 eV per atom on average, and a compound carries its elements' errors in proportion.", "The states at the Fermi level are averaged over about 0.1 eV.", "The formation energy is relative to fcc Ca, hcp Mg and fcc Ag.", "Our list of phases has no other structure of this formula, so none was compared."], "structure": {"cell": {"a": 4.307, "c": 12.537}, "sites": [["Ca", "2a", 0, 0, 0], ["Mg", "4d", 0, 0.5, 0.25], ["Ag", "4e", 0, 0, 0.3919]], "relaxed_in": "r²SCAN", "before_relaxation": {"source": "a calculated one from the Alexandria database", "space_group": "I4/mmm", "cell": {"a": 4.301, "c": 12.802}, "sites": [["Ca", "2a", 0, 0, 0], ["Mg", "4d", 0, 0.5, 0.25], ["Ag", "4e", 0, 0, 0.3922]]}}, "values": {"formation_energy_eV_per_atom": -0.2, "energy_above_hull_meV_per_atom": 45, "cohesive_energy_eV_per_atom": 2.45, "band_gap_eV": 0.0, "states_at_fermi_level_per_eV_per_atom": 0.46, "unenhanced_sommerfeld_coefficient_mJ_per_K2_per_mol_of_atoms": 1.09, "density_g_per_cm3": 4.35, "volume_Å3_per_atom": 23.26, "magnetic_order": "none", "dimensions_of_bonding": 3, "is_polar": false, "nearest_neighbours_Å": {"Ag–Ag": 2.71, "Mg–Ag": 2.79, "Ca–Ag": 3.33}, "neighbours": {"Ca": "8 Ag at 3.33 Å and 8 Mg at 3.80 Å", "Mg": "4 Ag at 2.79 Å, 4 Mg at 3.05 Å and 4 Ca at 3.80 Å", "Ag": "1 Ag at 2.71 Å, 4 Mg at 2.79 Å and 4 Ca at 3.33 Å"}, "lowest_mixture_of_other_formulas": [{"formula": "CaMgAg", "space_group": "Pnma", "share_of_atoms": 0.6, "formation_energy_eV_per_atom": -0.267, "structure_is_from": "OQMD"}, {"formula": "MgAg", "space_group": "Pm-3m", "share_of_atoms": 0.4, "formation_energy_eV_per_atom": -0.211, "structure_is_from": "the Materials Project"}], "energy_above_that_mixture_meV_per_atom": 45}, "notes_on_the_results": {"notes": ["No lower state came from starting with parallel spins."]}, "run_times": {"relaxation_and_ground_state": ["The learned potential PET-MAD, first guess at the structure, which DFT may not use (5 atoms): 11 s on 4 vCPUs (AMD EPYC).", "r²SCAN single point, 5 runs (5 atoms): from 6 s (72 k-points, spin-polarised) to 13 s (800 k-points) on 4 vCPUs (AMD EPYC), summing to 49 s.", "r²SCAN relaxation (5 atoms, 288 k-points, 4 steps): 12 s on 4 vCPUs (AMD EPYC).", "r²SCAN single point with band energies (5 atoms, 400 k-points, bands at 184 k-points): 16 s on 4 vCPUs (AMD EPYC).", "Together these used 5.9 vCPU-minutes."]}}